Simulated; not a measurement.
{"formula": "BaC2O2N2", "space_group": "R-3c", "property": "lattice thermal conductivity", "of": {"temperature_K": 300}, "method": {"name": "the phonons' Boltzmann equation with three-phonon, four-phonon and isotope scattering, and wave-like tunnelling between branches, on forces from r²SCAN", "program": "The DFT code, phono3py 4.13 and FourPhonon 1.3, with our own scripts for the force constants", "known_error": "In our test of r²SCAN near 300 K on 44 crystals that are bonded in three dimensions, it lay typically 13% above single crystals' measured values and 50% above polycrystals', and one in ten was off by a factor of 2."}, "notes": ["The crystal is taken as perfectly ordered, and any mixing of its elements on one kind of site, as in a solid solution, would usually lower the conductivity, and greatly if their masses differ widely.", "The conductivity is a mean over directions, for the perfect lattice as it is at 0 K, whether or not that survives to this temperature.", "The force constants were fitted to the forces in 34 randomly displaced supercells, with Born charges found by perturbation theory with r²SCAN.", "The strongest bonds set the cubic forces' share, which says little of a loosely held atom.", "The carriers' medians are weighted by the heat that each mode carries, and that of the free path needn't be the product of the other two. These medians follow whichever modes still carry the heat, so more scattering can raise them.", "Branches are counted from the lowest at each wavevector.", "The phonons' mesh has 147 wavevectors, and a listed mode's share of the heat is that of all its equivalent wavevectors together. The modes nearest Γ also stand for the longer waves that the mesh misses, so their shares, and those of the lowest frequencies, depend on the mesh. The four-phonon rates are sampled at random, so the lifetime and share of a mode that is scattered mostly that way can be far off.", "Tunnelling between branches is in the conductivity, and is left out of the shares of the heat and of the medians.", "The grains' walls are taken to scatter every phonon. The values by axis within one grain have the bulk crystal's tunnelling.", "An element's sites are numbered in the order in which the structure lists them.", "Wavevectors q are in the reciprocal axes of the conventional cell.", "The remaining notes are on the crystal's structure and ground state.", "The gap in r²SCAN is typically 20 to 30% too narrow, by our tests."], "caution": "Some of these results are doubtful; see the notes after them.", "structure": {"cell": {"a": 7.101, "c": 40.674}, "sites": [["Ba", "6a", 0, 0, 0.25], ["Ba", "12c", 0, 0, 0.1498], ["C", "36f", 0.038, 0.2023, 0.4621], ["O", "36f", 0.0068, 0.2685, 0.703], ["N", "36f", 0.0391, 0.2107, 0.5385]], "relaxed_in": "r²SCAN", "starting_structure": "a calculated one from the Materials Project"}, "values": {"conductivity_W_per_m_K": 1.4, "conductivity_by_axis_W_per_m_K": {"a": 1.5, "b": 1.5, "c": 1.2}, "isotopically_pure_conductivity_W_per_m_K": 1.4, "conductivity_in_100_nm_grains_W_per_m_K": 1.2, "conductivity_by_axis_within_one_100_nm_grain_W_per_m_K": {"a": 1.3, "b": 1.3, "c": 0.94}, "frequency_below_which_heat_is_carried_in_100_nm_grains_cm-1": {"50%": 44, "90%": 109}, "percent_of_heat_by_the_lowest_three_branches_in_100_nm_grains": 41, "lattice_thermal_diffusivity_mm2_per_s": 0.86, "isochoric_heat_capacity_MJ_per_m3_K": 1.65, "heat_carriers": {"median_free_path_nm": 19, "median_speed_km_per_s": 2.2, "median_lifetime_ps": 6.4, "percent_of_heat_capacity_that_carries_half_the_heat": 0.77}, "frequency_below_which_heat_is_carried_cm-1": {"50%": 42, "90%": 103}, "percent_of_heat_by_frequency_cm-1": {"0 to 40": 48, "40 to 60": 30, "60 to 80": 8, "80 to 100": 3, "100 to 120": 5, "120 to 140": 1, "over 140": 5}, "percent_of_heat_by_branch": {"1": 20, "2": 18, "3": 5, "4": 5, "5": 17, "6": 11, "7 to 126": 25}, "modes_that_carry_the_most_heat": [{"branch": 6, "at": "q = (1/7, 0, 0)", "equivalent_wavevectors": 6, "frequency_cm-1": 44, "speed_km_per_s": 5.1, "lifetime_ps": 8.1, "percent_of_heat": 8.7}, {"branch": 5, "at": "q = (0, 0, 1)", "equivalent_wavevectors": 2, "frequency_cm-1": 28, "speed_km_per_s": 3.3, "lifetime_ps": 32, "percent_of_heat": 6.2}, {"branch": 2, "at": "q = (1/7, 0, 0)", "equivalent_wavevectors": 6, "frequency_cm-1": 22, "speed_km_per_s": 2.8, "lifetime_ps": 19, "percent_of_heat": 6.0}, {"branch": 5, "at": "q = (0, 1/7, 1)", "equivalent_wavevectors": 6, "frequency_cm-1": 46, "speed_km_per_s": 4.5, "lifetime_ps": 6.3, "percent_of_heat": 5.1}, {"branch": 2, "at": "q = (1/7, 0, 1)", "equivalent_wavevectors": 6, "frequency_cm-1": 25, "speed_km_per_s": 2.1, "lifetime_ps": 23, "percent_of_heat": 4.0}, {"branch": 5, "at": "q = (1/7, 0, 1)", "equivalent_wavevectors": 6, "frequency_cm-1": 45, "speed_km_per_s": 4.1, "lifetime_ps": 5.4, "percent_of_heat": 3.6}, {"branch": 1, "at": "q = (0, 1/7, 1)", "equivalent_wavevectors": 6, "frequency_cm-1": 23, "speed_km_per_s": 2.6, "lifetime_ps": 12, "percent_of_heat": 3.3}, {"branch": 1, "at": "q = (1/7, 1/7, 1)", "equivalent_wavevectors": 12, "frequency_cm-1": 28, "speed_km_per_s": 2.1, "lifetime_ps": 11, "percent_of_heat": 2.9}], "heat_capacity_weighted_anharmonic_linewidth_percent_of_frequency": 3.7, "cubic_forces_at_classical_thermal_displacements_percent_of_harmonic": 11, "four_phonon_percent_of_heat_carrying_phonons_scattering": 20, "tunnelling_percent_of_conductivity": 16}, "ground_state": {"method": "r²SCAN", "program": "dft", "energy_above_hull_meV_per_atom": 0, "magnetic_order": "none"}, "notes_on_the_results": {"notes": ["The conductivity would be 26% higher without four-phonon scattering, and 1% lower in the relaxation-time approximation.", "Our own correction for the longest sound waves, which phono3py's mesh samples poorly, gives 15% of the conductivity.", "Tunnelling isn't calculated again for the mean values without four-phonon scattering, with one isotope of each element and in grains, but is held at 0.23 W/(m K).", "By the fitted force constants, the lowest optical mode at Γ is 30 cm⁻¹, moving the atoms mostly perpendicular to c, with 56% of its kinetic energy on Ba (56% on Ba2), 17% on O, 14% on N and 12% on C; and the lowest mode of the waves that double the cell, at q = (0, 0, 3/2), is 12 cm⁻¹, moving the atoms mostly perpendicular to c, with 62% of its kinetic energy on Ba (40% on Ba2 and 22% on Ba1), 15% on O, 13% on N and 10% on C. Under 40 cm⁻¹ the fit can be off by tens of cm⁻¹, and can hide a weak instability.", "In its harmonic spectrum, by frozen waves, a mode at Γ or on the zone's boundary is too soft, beside the calculation's noise, to be sure of its frequency or that it's real.", "The remaining notes are on the crystal's structure and ground state.", "An estimate puts this formula's other structure higher. It rests on a stored DFT result in the DFT code's r²SCAN+rVV10, shifted by a fit to the scale of the DFT code's r²SCAN. Only the shift depends on a structure that a learned potential relaxed."]}, "run_times": {"this_property": ["Drawing of randomly displaced supercells: 2 s on 4 vCPUs (AMD EPYC).", "r²SCAN single point, 38 runs: from 9 s (126 atoms, 2 k-points) to 43 s (210 atoms, 4 k-points) on 16 vCPUs (AMD EPYC), summing to 11 min.", "r²SCAN DFPT permittivity and Born charges with their ground state (42 atoms, 25 k-points, further k-points of its own for the field's response): 24 s on 16 vCPUs (AMD EPYC).", "phono3py and FourPhonon, phonon Boltzmann transport with three-phonon scattering and randomly sampled four-phonon processes, after a fit of force constants to given forces (42 atoms, 147 three-phonon q-points): 4.0 min on 16 vCPUs (AMD EPYC).", "Together these used 4.2 vCPU-hours."]}}